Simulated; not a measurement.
{"formula": "NaMgMoF6", "space_group": "P-31c", "property": "magnetic ground state among collinear orders", "method": {"name": "r²SCAN+U (U = 2.7 eV on Mo)", "program": "dft", "known_error": "On oxides and halides with a U in our tests, it told rightly whether a magnet has a net moment or is an antiferromagnet in 158 of 184, missed measured ordered moments by 0.3 μB on average, and gave an order to 10 of 11 that really have none. Its competing phases and elements may have used any of our builds. Put on one zero, their energies agreed within 0.13 meV per atom in nine of ten, but about one magnetic run in fifty ended in another state."}, "notes": ["The moments are spins alone, and a site's is that within a sphere whose radius is about 0.4 of its atom's shortest bond. That holds only a third to three quarters of a 4d or 5d ion's spin.", "The gap in r²SCAN+U may be too narrow, but a U on Mo or W can also open a gap in a crystal that is really a metal."], "caution": "Some of these results are doubtful; see the notes after them.", "values": {"magnetic_order": "ferromagnetic", "kind_of_order_is_decided_in_this_method": false, "net_moment_μB_per_formula_unit": 3.0, "magnetisation_T": 0.3, "site_moments_μB": {"Mo": 1.76}, "list_of_orders": [{"order": "spins opposed in 2/3 of the Mo–Mo pairs at 5.40 Å and 2/3 at 5.63 Å", "energy_meV_per_magnetic_atom": -0.1}, {"order": "spins opposed in 2/3 of the Mo–Mo pairs at 5.40 Å and half at 5.63 Å", "energy_meV_per_magnetic_atom": -0.1}, {"order": "spins opposed in 2/3 of the Mo–Mo pairs at 5.40 Å and 1/3 at 5.63 Å", "energy_meV_per_magnetic_atom": -0.1}, {"order": "spins opposed in none of the Mo–Mo pairs at 5.40 Å and all at 5.63 Å", "energy_meV_per_magnetic_atom": -0.1}, {"order": "parallel spins", "energy_meV_per_magnetic_atom": 0}]}, "structure": {"cell": {"a": 5.398, "c": 9.376}, "sites": [["Na", "2b", 0, 0, 0], ["Mg", "2c", "1/3", "2/3", 0.25], ["Mo", "2d", "2/3", "1/3", 0.25], ["F", "12i", 0.0108, 0.3598, 0.139]], "relaxed_in": "r²SCAN+U (U = 2.7 eV on Mo)", "starting_structure": "a calculated one from the Alexandria database"}, "ground_state": {"method": "r²SCAN+U", "program": "dft", "energy_above_hull_meV_per_atom": 21}, "notes_on_the_results": {"notes": ["By their coarse meshes of k-points, the list's energies can be several meV off.", "The lowest orders that were compared lie within 1 meV per magnetic atom of each other, so in this method the crystal would order only below about 10 K, if at all, unless other pairs of spins couple more strongly.", "The magnetic order is undecided, since the lowest states are too close to rank with confidence. One of them has opposed spins and no net moment, and the values are for another.", "No state is clearly lower than this one, of those found from seven collinear starts. The list's distances and energies, per Mo, are from rougher runs with fewer k-points, on the structure relaxed from parallel spins. With the two compared states relaxed and with the full k-points, the lowest of them lies 0.1 meV per Mo below this state, which is too little to count. The list leaves out further states, from 0.0 up."]}}